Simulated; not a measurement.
{"material": "amorphous SiO₂/largely crystalline HfO₂ with an oxide layer of 50% Nd and 50% U, at 3.6×10¹⁴ cations/cm²", "family": "thinner and thicker dipole layers between amorphous silica and largely crystalline hafnia", "design": {"dopant": "U", "codopant": "Nd", "share": 50, "cations": 4}, "added_cations_1e14_per_cm2": {"Nd": 1.81, "U": 1.81}, "method": "Learned potentials made this structure. NEP89 quenched the two films, and PET-MAD relaxed them, and then, with every mass set to 25 u, melted the middle of the stack at 5000 K, held it at 3200 K for 4.5 ps, cooled it to 1400 K in 9 ps and then to 100 K, and relaxed it. r²SCAN in our DFT code at 500 eV (PAW, Γ point, dipole correction) then relaxed it for up to 12 steps, towards 0.12 eV/Å. Atoms tagged 0 stayed where the potentials put them, and those tagged 2 moved as one body. The undoped stacks' and crystalline oxides' values were calculated beforehand in our DFT code, with the same PAW files. A threshold shift is the vacuum step of a blank, which is the same stack with a layer of HfO₂, less this stack's. The learned potential is poor for open 4f shells, so it melted La in place of Nd, and only the DFT relaxation tells the two apart. There Nd is trivalent, with its 4f electrons held in the core, so their levels are left out of the gap. The blank's layer has as many cations as this one. What HSE06 adds to the blank is taken from a blank with eight. No cell was tested for whether bonds still join the silica to the hafnia.", "check_against_measurements": "At this dose the method failed its check. With La, Al and Y, mean shifts from the blank were 0.165 V off, where predicting no shift gives 0.166, though the three came out in the measured order. From the stack with no layer, which wasn't the check's zero, they were 0.05 V off. The measured values were interpolated or scaled from other doses, and the other elements and quantities are unchecked at this one. No measured shift was compared for Nd. No measured shift was compared for U.", "limits": "There is no silicon channel, gate metal or fixed charge, and the layer was put at the interface by hand. The potentials have no explicit long-range electrostatics. PET-MAD's energies favour large dipoles more than r²SCAN's do, so it probably exaggerates differences between layers. The slab's free faces can set its gap. The melt's height is fixed by an assumed volume for each oxide, which the added thickness mostly repeats.", "note": "This is one small glass. Its step scatters from glass to glass by 0.6 to 1.2 V, depending on the layer, so only the mean of many is a prediction. A state's shares are as our DFT code divides it among the atoms, and another division would give other shares.", "caution": "Some of these results are doubtful; see the notes after them.", "zero_of_the_shifts": "The blank only adds HfO₂ to HfO₂, which should shift nothing, yet its vacuum step lies 0.21 ± 0.05 V from that of the stack with no layer, for an unknown cause. So the zero of these shifts is unsure by about that much, and those from the blank were mostly more negative than the measured ones.", "threshold_shift_of_all_cells_V": {"mean": -0.228, "standard_error": 0.063, "cells": 125, "mean_from_the_stack_with_no_layer": -0.016}, "r2SCAN": {"vacuum_step_hafnia_less_silica_eV": -1.302, "slab_gap_eV": 1.353, "highest_filled_state_shares": {"O": 0.95, "Si": 0.03, "Hf": 0.0, "U": 0.0, "Nd": 0.02}, "lowest_empty_state_shares": {"O": 0.12, "Si": 0.0, "Hf": 0.01, "U": 0.87, "Nd": 0.0}, "threshold_shift_V": 0.051, "largest_force_left_eV_per_angstrom": 0.056, "dopants": {"Nd": {"effective_coordination_number": 4.22, "oxygen_bond_angstrom": 2.31, "share_of_its_oxygens_on_Si": 0.7, "share_of_its_oxygens_on_Hf": 0.3}, "U": {"effective_coordination_number": 5.05, "oxygen_bond_angstrom": 2.072, "share_of_its_oxygens_on_Si": 0.36, "share_of_its_oxygens_on_Hf": 0.64}}, "Si_O_Si_bridges": 43, "oxygens_on_one_Si": 11, "O_O_bonds": 0}, "structure_from_the_learned_potentials": {"cell_angstrom": [10.5, 10.5, 28.0], "elements": "O O Si O O O O O O Si Si Si Si O O Si O Si O O O Si Si O O Si O O Si O O O O Si O Si Si O O Si O O O O O O O O Si O O O Si O O O O Si Si Si Si O Si Si O O O O O Si O O Hf O O Hf O Hf Hf O O O Hf Hf O O Hf O Hf O Hf O O O Hf O Hf O O O O O Hf O O O O O O O O O O O O O O O O Hf O O Hf Hf O O O Hf O O Hf Hf O O O Hf O O Hf Hf O Hf Hf Hf O O U O O O O Nd O Nd O U O", "tags": "1100100101001000111011101110101010011110011010010110010101100001001110102121212121212111222222121111122122221112111121111112112222112222122121221111111111111", "positions_angstrom": [[0.352, 2.942, 12.665], [4.236, 8.482, 9.902], [0.344, 5.976, 6.187], [9.718, 9.804, 5.376], [8.284, 1.312, 11.795], [4.152, 6.838, 7.874], [7.251, 0.693, 5.26], [2.31, 4.305, 13.804], [0.529, 8.757, 7.494], [7.239, 0.063, 11.257], [0.458, 9.596, 8.866], [3.5, 6.407, 6.447], [2.322, 8.139, 13.891], [6.832, 5.11, 6.737], [0.654, 3.058, 7.919], [5.507, 4.121, 6.606], [6.926, 0.029, 9.692], [9.463, 8.763, 11.375], [7.935, 5.6, 9.139], [6.113, 8.684, 7.88], [2.196, 2.201, 9.807], [5.324, 3.375, 9.683], [7.758, 4.75, 10.496], [4.323, 5.068, 5.99], [10.134, 9.513, 12.634], [2.956, 9.003, 10.819], [4.344, 5.523, 16.769], [5.189, 3.599, 8.114], [0.714, 2.072, 9.213], [5.562, 2.706, 5.734], [4.561, 5.845, 13.006], [8.28, 10.356, 7.463], [3.273, 7.342, 15.015], [6.818, 10.139, 8.146], [4.544, 0.043, 5.344], [9.408, 2.669, 11.813], [3.267, 1.622, 10.86], [7.849, 9.129, 11.689], [9.681, 9.38, 9.85], [5.759, 1.071, 5.897], [3.595, 9.379, 7.494], [1.921, 1.74, 14.518], [4.692, 1.999, 10.2], [9.48, 6.137, 7.117], [4.641, 4.587, 10.564], [8.721, 3.647, 7.467], [3.735, 7.748, 5.485], [1.666, 8.974, 9.829], [0.486, 8.895, 5.86], [2.972, 2.375, 12.247], [9.71, 7.182, 11.342], [1.92, 6.02, 6.665], [4.563, 8.34, 8.298], [10.118, 2.157, 10.372], [1.916, 9.595, 5.415], [6.901, 3.396, 10.115], [0.292, 7.362, 5.291], [1.572, 0.36, 15.27], [5.393, 4.916, 11.968], [8.717, 0.44, 5.992], [3.476, 9.358, 5.866], [0.119, 4.393, 5.708], [10.071, 3.192, 6.702], [1.853, 2.81, 13.331], [9.642, 1.796, 5.99], [0.574, 0.648, 8.49], [1.309, 5.723, 17.095], [3.202, 0.058, 11.156], [8.395, 3.113, 13.241], [8.234, 5.179, 7.604], [5.997, 0.486, 12.185], [5.866, 0.78, 7.493], [6.659, 6.006, 21.214], [10.098, 3.295, 18.813], [4.91, 7.119, 20.922], [2.903, 7.016, 17.043], [6.658, 4.633, 22.686], [4.79, 4.619, 18.602], [1.412, 3.342, 22.314], [3.117, 5.871, 19.031], [3.161, 4.633, 22.684], [3.871, 3.121, 15.678], [8.411, 8.592, 22.309], [6.776, 1.889, 13.391], [1.413, 9.848, 20.727], [9.13, 4.235, 11.172], [8.454, 4.555, 18.648], [8.706, 5.634, 16.982], [3.159, 6.006, 21.211], [3.16, 9.883, 22.686], [10.16, 0.759, 21.209], [10.16, 4.636, 22.686], [3.161, 2.192, 22.74], [6.661, 7.442, 22.738], [1.472, 9.685, 18.517], [1.412, 4.597, 20.73], [10.161, 7.103, 17.469], [10.427, 0.555, 18.806], [9.112, 5.828, 14.214], [0.914, 7.388, 13.994], [8.012, 3.012, 17.422], [8.409, 4.597, 20.731], [8.411, 3.342, 22.313], [10.167, 8.502, 18.95], [10.16, 2.194, 22.738], [3.16, 7.442, 22.736], [4.91, 1.871, 20.923], [10.16, 7.445, 22.737], [6.404, 5.408, 14.951], [1.256, 8.294, 16.985], [6.624, 5.4, 19.061], [8.409, 9.847, 20.726], [6.635, 8.52, 18.47], [2.208, 0.281, 16.778], [3.159, 3.344, 18.934], [4.947, 0.41, 17.007], [8.41, 7.122, 20.922], [3.417, 8.525, 18.303], [8.824, 8.403, 16.743], [6.652, 1.521, 16.79], [3.15, 0.538, 19.096], [9.739, 3.319, 15.594], [9.977, 1.948, 17.257], [6.66, 0.756, 21.213], [10.131, 5.802, 19.116], [1.452, 2.699, 17.259], [10.16, 9.885, 22.679], [1.412, 8.592, 22.31], [4.91, 9.844, 20.728], [1.412, 1.874, 20.923], [8.361, 9.536, 18.509], [1.386, 4.315, 18.594], [4.911, 4.595, 20.728], [6.661, 2.192, 22.739], [6.661, 9.883, 22.684], [4.911, 8.59, 22.312], [2.177, 9.682, 14.373], [8.41, 1.873, 20.922], [3.16, 0.757, 21.214], [3.386, 1.899, 17.524], [1.41, 7.122, 20.921], [5.085, 9.694, 18.642], [10.159, 6.008, 21.214], [4.911, 3.341, 22.311], [7.18, 0.548, 14.814], [6.514, 2.903, 15.241], [4.398, 4.66, 14.707], [6.688, 0.548, 19.068], [8.397, 0.516, 17.13], [2.796, 8.191, 12.256], [5.488, 3.55, 12.903], [0.286, 5.749, 12.634], [10.484, 0.449, 15.596], [8.973, 9.461, 14.615], [6.855, 5.528, 11.609], [8.185, 4.418, 15.176], [5.32, 2.851, 17.802]]}, "structure_after_r2SCAN": {"cell_angstrom": [10.5, 10.5, 28.0], "elements": "O O Si O O O O O O Si Si Si Si O O Si O Si O O O Si Si O O Si O O Si O O O O Si O Si Si O O Si O O O O O O O O Si O O O Si O O O O Si Si Si Si O Si Si O O O O O Si O O Hf O O Hf O Hf Hf O O O Hf Hf O O Hf O Hf O Hf O O O Hf O Hf O O O O O Hf O O O O O O O O O O O O O O O O Hf O O Hf Hf O O O Hf O O Hf Hf O O O Hf O O Hf Hf O Hf Hf Hf O O U O O O O Nd O Nd O U O", "tags": "1100100101001000111011101110101010011110011010010110010101100001001110102121212121212111222222121111122122221112111121111112112222112222122121221111111111111", "positions_angstrom": [[0.472, 3.172, 12.642], [4.252, 8.508, 9.894], [0.344, 5.976, 6.187], [9.718, 9.804, 5.376], [8.35, 1.47, 11.73], [4.152, 6.838, 7.874], [7.251, 0.693, 5.26], [2.466, 4.561, 13.586], [0.529, 8.757, 7.494], [7.324, 0.17, 11.25], [0.458, 9.596, 8.866], [3.5, 6.407, 6.447], [2.384, 8.265, 13.808], [6.832, 5.11, 6.737], [0.654, 3.058, 7.919], [5.507, 4.121, 6.606], [6.964, 0.007, 9.702], [9.577, 8.894, 11.395], [7.959, 5.688, 9.101], [6.113, 8.684, 7.88], [2.359, 2.152, 9.597], [5.42, 3.428, 9.664], [7.862, 4.839, 10.455], [4.323, 5.068, 5.99], [10.339, 9.703, 12.555], [2.982, 9.075, 10.774], [4.671, 5.918, 16.6], [5.189, 3.599, 8.114], [0.817, 2.063, 9.175], [5.562, 2.706, 5.734], [4.638, 6.139, 12.734], [8.28, 10.356, 7.463], [3.451, 7.466, 14.83], [6.818, 10.139, 8.146], [4.544, 0.043, 5.344], [9.552, 2.82, 11.758], [3.366, 1.668, 10.753], [7.985, 9.298, 11.81], [9.678, 9.432, 9.838], [5.759, 1.071, 5.897], [3.595, 9.379, 7.494], [2.238, 1.952, 14.346], [4.83, 2.043, 10.194], [9.48, 6.137, 7.117], [4.737, 4.704, 10.436], [8.721, 3.647, 7.467], [3.735, 7.748, 5.485], [1.689, 9.022, 9.803], [0.486, 8.895, 5.86], [3.03, 2.573, 12.028], [9.844, 7.322, 11.349], [1.92, 6.02, 6.665], [4.563, 8.34, 8.298], [10.324, 2.206, 10.418], [1.916, 9.595, 5.415], [6.998, 3.476, 10.104], [0.292, 7.362, 5.291], [1.785, 0.585, 15.068], [5.473, 5.113, 11.815], [8.717, 0.44, 5.992], [3.476, 9.358, 5.866], [0.119, 4.393, 5.708], [10.071, 3.192, 6.702], [2.023, 3.043, 13.187], [9.642, 1.796, 5.99], [0.574, 0.648, 8.49], [1.58, 6.028, 16.856], [3.264, 0.12, 11.137], [8.503, 3.297, 13.117], [8.234, 5.179, 7.604], [6.079, 0.631, 12.153], [5.866, 0.78, 7.493], [6.922, 6.388, 20.947], [10.324, 3.645, 18.559], [5.174, 7.502, 20.656], [3.161, 7.319, 16.931], [6.921, 5.015, 22.419], [5.059, 4.944, 18.373], [1.675, 3.724, 22.047], [3.374, 6.227, 18.787], [3.424, 5.016, 22.418], [4.007, 3.578, 15.51], [8.674, 8.975, 22.042], [6.826, 2.141, 13.227], [1.676, 10.23, 20.46], [9.283, 4.352, 11.044], [8.713, 4.936, 18.388], [8.981, 5.956, 16.674], [3.422, 6.388, 20.944], [3.423, 10.265, 22.419], [10.424, 1.142, 20.943], [10.423, 5.018, 22.419], [3.424, 2.574, 22.473], [6.924, 7.824, 22.472], [1.722, 10.026, 18.291], [1.675, 4.979, 20.463], [10.426, 7.443, 17.158], [10.66, 0.898, 18.574], [9.179, 5.943, 13.896], [0.999, 7.49, 14.024], [8.231, 3.385, 17.171], [8.672, 4.98, 20.464], [8.674, 3.724, 22.046], [10.404, 8.834, 18.667], [10.424, 2.576, 22.471], [3.423, 7.824, 22.469], [5.174, 2.253, 20.656], [10.424, 7.827, 22.47], [6.493, 5.761, 14.681], [1.554, 8.605, 16.78], [6.888, 5.76, 18.792], [8.672, 10.229, 20.459], [6.893, 8.909, 18.206], [2.418, 0.584, 16.576], [3.395, 3.706, 18.673], [5.138, 0.756, 16.756], [8.673, 7.504, 20.655], [3.67, 8.878, 18.13], [9.085, 8.749, 16.46], [6.864, 1.836, 16.636], [3.406, 0.907, 18.849], [9.966, 3.595, 15.353], [10.21, 2.296, 17.005], [6.923, 1.139, 20.946], [10.38, 6.171, 18.835], [1.671, 3.024, 17.026], [10.423, 10.268, 22.412], [1.675, 8.975, 22.043], [5.173, 10.226, 20.462], [1.675, 2.256, 20.656], [8.635, 9.886, 18.252], [1.612, 4.641, 18.351], [5.174, 4.977, 20.461], [6.924, 2.574, 22.472], [6.924, 10.266, 22.418], [5.174, 8.972, 22.045], [2.335, 9.829, 14.24], [8.673, 2.255, 20.655], [3.423, 1.139, 20.947], [3.6, 2.251, 17.269], [1.673, 7.504, 20.654], [5.318, 10.053, 18.392], [10.422, 6.39, 20.947], [5.174, 3.723, 22.045], [7.272, 0.878, 14.694], [6.684, 3.247, 15.082], [4.546, 5.13, 14.559], [6.927, 0.941, 18.776], [8.657, 0.861, 16.873], [2.773, 8.232, 12.175], [5.53, 3.796, 12.81], [0.492, 5.9, 12.534], [10.703, 0.741, 15.349], [9.06, 9.894, 14.461], [6.97, 5.66, 11.527], [8.328, 4.645, 14.99], [5.548, 3.188, 17.575]]}, "notes_on_the_results": {"known_limit": "Where our DFT code holds a lanthanide's 4f shell in the core, it uses pslibrary's PAW files with an added f projector. That projector was set by agreement with VASP, so a repeat in VASP isn't wholly independent. "}, "run_times": ["melt and quench of 2 cells with the learned potential PET-MAD, 64 runs (157 atoms): 1,991 to 5,179 s each on 4 vCPUs (AMD EPYC, Intel Xeon).", "r²SCAN relaxation in our DFT code, 126 runs (157 atoms): 367 to 2,082 s each on 16 vCPUs (AMD EPYC, Intel Xeon).", "HSE06 single point in our DFT code, 4 runs (157 atoms): 545 to 947 s each on 16 vCPUs (AMD EPYC)."]}